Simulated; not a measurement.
{"property": "formation energy and charge levels of a defect in a 2D semiconductor or insulator", "host": "monolayer WS₂ (2H)", "formula": "WS2", "defect": "Te on a site of S beside a vacancy on a site of S across the layer", "symbol": "Te_S–v_S(across)", "series": ["Atoms on a site of S, beside a vacancy on a site of S across the layer, in monolayer WS₂, with what is put in changing", "Monolayers with Te on the site of an anion beside a vacancy on the site of an anion across the layer, with the host changing"], "method": "Plane-wave PAW DFT in our DFT code, on a free-standing monolayer that repeats only in its plane, with no symmetry and no vibrations. r²SCAN+rVV10 made 65 rough relaxations in a cell of 48 sites at one k-point, from different sites, remade bonds, random moves and net spins, and from the lowest neutral shapes among 120 relaxations in the learned potential PET-MAD and in another. r²SCAN+rVV10 relaxed the lowest few at each charge in the main cell of 108 sites at Γ, and HSE06, which has no dispersion here, relaxed the lowest few of those, and each charge's shape at the next. r²SCAN+rVV10 also tried HSE06's lowest. rev-vdW-DF2 relaxed only r²SCAN+rVV10's lowest, or failing that HSE06's. Each of these three functionals has its own lattice, which is held. Forces were brought under 0.025 eV/Å. The charges from −2 to +2 were tried. The screened hybrid is a single point on HSE06's structure. It is r²SCAN with a share of exact exchange that follows the sheet's calculated screening, from 7% at short range to 100% at long range. Spin–orbit coupling is only in the values that name it, which are single points with any moment along the normal. Each listed charge's lowest state in the main cell was tested by our DFT code's search for lower electronic states. A charged cell is corrected to a lone defect by our own form of the dielectric-slab correction (after Komsa and others, Phys. Rev. X 4, 031044), with r²SCAN+rVV10's static polarisabilities and the far atoms' potentials.", "lab_check_and_known_error": "This kind missed its lab check for levels, sites and ionisation energies, and passed it for the type of doping. The levels were measured by tunnelling in Mo and W dichalcogenides on substrates, while these sheets are free, and are themselves uncertain by 0.1 to 0.35 eV. With spin–orbit shifts added, HSE06's one-electron levels missed 21 measured depths by 0.30 eV on average (14% of the gap, against a mark of 10%), mostly by being shallower, and ordered 87% of clearly different pairs rightly. Its charge transition levels missed 12 by 0.29 eV (15%), the screened hybrid's by 0.27 (14%), and both ordered only 55% rightly. HSE06 had the measured type of doping in 24 of 26 cases, and the site, shape or spin in 10 of 14, some of them measured on thicker crystals, and two hosts' ionisation energies missed by 3% on average. Before doubtful measurements were set aside those were 25 of 29, 10 of 15 and, for three hosts, 6%. No formation energy was checked against a measurement. In r²SCAN+rVV10, and mostly in Mo and W dichalcogenides, a cell about twice as large moved formation energies and levels by 0.02 eV on average (under 1% of the mean energy or gap), though a shallow carrier's can move by 0.2. In that functional VASP repeated 49 formation energies to 0.02 eV on average (0.7% of their mean size), and 99 levels to under 0.01 eV (0.3% of the gap). In 59 cases from across this kind, a search with three times the starts found an HSE06 state that was over 0.1 eV lower (4% of a typical gap) at 10 of 195 charges, by up to 0.85 eV, though at none in a Mo or W dichalcogenide.", "definitions": "A defect counts as named while its guests stay near their sites and no other atom leaves its own by most of a bond. Other defects of the same atoms, such as swaps, weren't searched in full. Charge transition levels are thermodynamic, between the lowest shapes and spins found at each charge, and include the weakly screened energy of charging a sheet in vacuum. Of the band gaps, only the screened hybrid's and G₀W₀'s have that energy too, so a level just beyond another method's edge (a negative depth) can be inside a free sheet's gap. The screened hybrid's depths can be a few tenths of an eV too large, as its gap is mostly wider than G₀W₀'s and lacks spin–orbit coupling. A substrate or a dielectric would narrow the gap, and make donors and acceptors shallower. A carrier spreads over the cell if its mean weight on the outer half of the atoms is over 60% of that on all. A charge that is only such a carrier isn't counted, and a method that doesn't hold a charge has no value for its levels. A defect that is positive at mid-gap acts as a donor, and one that is negative as an acceptor, while a neutral one may still be a deep trap. There two charges are given where a level lies within 0.1 eV, and a neutral defect's spread carrier counts as given up. The screening length is 2π times the in-plane polarisability. One-electron levels are Kohn–Sham eigenvalues above that method's valence band, aligned by the far atoms with no charge correction. They're among the ten bands on either side of the last filled one, less those that spread over the cell. Without spin or spin–orbit coupling each holds two electrons. HSE06's solid reservoirs have r²SCAN+rVV10's cells, which are scaled to its own minimum unless they hold layers, chains or molecules. In a limit that is rich in one of the host's elements, the monolayer sets the other's, and no further compound is considered. A method in which the monolayer is unstable against its elements has no such limits. Heights count from the bent sheet, and nearest atoms are in Å from the defect's middle, with z along the normal. Moments are Hirshfeld's. A small v is a vacancy.", "notes": ["At the charge +2, r²SCAN+rVV10 didn't hold a further hole at the defect.", "At the charge +1, HSE06 didn't hold a further hole at the defect.", "In r²SCAN+rVV10 the level to the charge -2 lies well inside the conduction band, and isn't listed."], "host_values": {"lattice_constants_Å": {"HSE06": [3.159], "r²SCAN+rVV10": [3.17], "rev-vdW-DF2": [3.173]}, "bonds_in_HSE06_Å": {"W–S": [2.4]}, "band_gap_eV": {"HSE06": 2.36, "screened hybrid": 2.93, "r²SCAN+rVV10": 1.97, "rev-vdW-DF2": 1.86, "r²SCAN+rVV10 with spin–orbit coupling": 1.71, "G₀W₀ from r²SCAN, on HSE06's structure": 2.7}, "valence_band_from_the_vacuum_eV": {"HSE06": -6.11, "screened hybrid": -6.43, "r²SCAN+rVV10": -5.95, "rev-vdW-DF2": -5.93, "r²SCAN+rVV10 with spin–orbit coupling": -5.72}, "static_screening_length_in_r²SCAN+rVV10_Å": 37.7, "formation_energy_eV_per_formula_unit": {"HSE06": -2.74, "r²SCAN+rVV10": -2.55, "rev-vdW-DF2": -2.49}}, "formation_energy_when_neutral_eV": {"from solid Te (P3_121) and α-S": {"HSE06": 4.45, "r²SCAN+rVV10": 4.58, "rev-vdW-DF2": 4.39}, "on the two limits": "They are lower bounds, since a guest's own compounds with the host's elements may form first, which can raise them by several eV.", "W-rich, with Te from solid Te (P3_121)": {"HSE06": 1.71, "r²SCAN+rVV10": 2.03, "rev-vdW-DF2": 1.9}, "S-rich, with Te from solid Te (P3_121)": {"HSE06": 4.45, "r²SCAN+rVV10": 4.58, "rev-vdW-DF2": 4.39}}, "energy_to_part_it_into_its_two_neutral_defects_eV": {"HSE06": -0.12, "r²SCAN+rVV10": -0.11, "rev-vdW-DF2": -0.1}, "charge_with_the_Fermi_level_at_mid_gap": {"HSE06": "0", "screened hybrid": "0", "r²SCAN+rVV10": "0", "rev-vdW-DF2": "0"}, "charges_stable_within_the_gap": {"HSE06": [0, -1], "screened hybrid": [0, -1]}, "charge_transition_levels": [{"transition": "(0/-1)", "from_the_vacuum_eV": {"HSE06": -4.1, "screened hybrid": -4.14, "r²SCAN+rVV10": -4.14, "rev-vdW-DF2": -4.16, "r²SCAN+rVV10 with spin–orbit coupling": -4.14}, "above_the_valence_band_eV": {"HSE06": 2.01, "screened hybrid": 2.29, "r²SCAN+rVV10": 1.81, "rev-vdW-DF2": 1.77, "r²SCAN+rVV10 with spin–orbit coupling": 1.59}, "below_the_conduction_band_eV": {"HSE06": 0.35, "screened hybrid": 0.64, "r²SCAN+rVV10": 0.16, "rev-vdW-DF2": 0.1, "r²SCAN+rVV10 with spin–orbit coupling": 0.13}}], "agreement_of_the_methods": "HSE06, r²SCAN+rVV10 and rev-vdW-DF2 agree on the sign of the formation energy from the elements, and span 0.19 eV, or 4% of the largest. HSE06, screened hybrid, r²SCAN+rVV10 and rev-vdW-DF2 agree on its charge at mid-gap. From the vacuum, the 4 functionals' (0/-1) levels span 0.06 eV, or 3% of HSE06's gap.", "states": [{"charge": 0, "method": "HSE06", "net_spin_μB": 0, "structure": "One Te lies 0.55 Å outwards from a site of S, with 3 W at 2.69 Å. A site of S is empty, and around it W–W is 3.07 Å, against 3.16 Å in the perfect sheet. The two sites are 3.12 Å apart, one above the other.", "Bader_charges_e": ["Te -0.18"], "one_electron_levels_in_the_gap_eV": {"HSE06": ["1.96 (×2): empty, 68% on W, 31% on S"], "r²SCAN+rVV10 with spin–orbit coupling": ["1.22 (×2): empty", "1.41 (×2): empty"]}, "nearest_atoms": ["Te 0.00 0.00 2.23", "W 0.00 -1.77 0.20", "W -1.53 0.89 0.20", "W 1.53 0.89 0.20", "S -3.04 0.00 -1.43", "S -1.52 2.64 -1.43", "S 1.52 -2.64 -1.43", "S 3.04 0.00 -1.43", "S 1.52 2.64 -1.43", "S -1.52 -2.64 -1.43", "S -3.20 0.03 1.67", "S -1.62 2.76 1.67", "S 1.58 -2.78 1.67", "S 3.20 0.03 1.67", "S 1.62 2.76 1.67", "S -1.58 -2.78 1.67"]}, {"charge": -1, "method": "HSE06", "net_spin_μB": 1, "structure": "One Te lies 0.56 Å outwards from a site of S, with 3 W at 2.69 Å. A site of S is empty, and around it W–W is 3.02, 3.06 and 3.20 Å, against 3.16 Å in the perfect sheet. The two sites are 3.12 Å apart, one above the other.", "largest_moments_μB": ["W 0.47", "W 0.41", "W -0.06", "W -0.05"], "Bader_charges_e": ["Te -0.26"], "one_electron_levels_in_the_gap_eV": {"HSE06": ["1.29: up, filled, 69% on W, 30% on S", "2.31: up, empty, 73% on W, 26% on S", "0.21: down, filled, 68% on W, 32% on S"], "r²SCAN+rVV10 with spin–orbit coupling": ["1.12: filled", "1.62: empty", "1.66: empty"]}, "charge_correction_eV": 0.77, "nearest_atoms": ["Te 0.00 0.01 2.24", "W 0.01 -1.74 0.19", "W 1.60 0.84 0.23", "W -1.60 0.86 0.24", "S -1.52 -2.62 -1.44", "S 1.54 2.60 -1.41", "S 1.54 -2.62 -1.44", "S -1.54 2.61 -1.41", "S 3.07 -0.02 -1.44", "S -3.07 -0.01 -1.43", "S -1.57 -2.78 1.66", "S 1.58 -2.78 1.66", "S 1.62 2.76 1.67", "S -1.62 2.77 1.68", "S 3.24 0.00 1.70", "S -3.24 -0.01 1.70"]}], "run_times": ["r²SCAN+rVV10 single point in our DFT code (48 atoms): 13 s on 4 vCPUs (AMD EPYC).", "r²SCAN+rVV10 rough relaxations of the search, up to eight in turn, in our DFT code, 15 runs (47 atoms): 25 to 729 s each on 4 vCPUs (AMD EPYC 9755).", "relaxations with a learned potential, and not DFT (47 atoms): 3 s on one shared H100.", "relaxations with the learned potential PET-MAD, and not DFT (47 atoms): 104 s on 16 vCPUs (AMD EPYC).", "r²SCAN+rVV10 single point in our DFT code, 4 runs (107 to 108 atoms): 21 to 96 s each on 16 vCPUs (AMD EPYC, AMD EPYC 9755, Intel Xeon 6975P-C).", "r²SCAN+rVV10 relaxation in our DFT code, 7 runs (107 atoms): 57 to 191 s each on 16 vCPUs (AMD EPYC 9755, Intel Xeon 6975P-C).", "HSE06 single point in our DFT code (108 atoms): 15 s on one H200.", "HSE06 relaxation in our DFT code, 3 runs (107 atoms): 11 to 33 s each on one H100.", "HSE06 search for a lower electronic state in our DFT code, 2 runs (107 atoms): 36 to 41 s each on one H100.", "r²SCAN+rVV10 search for a lower electronic state in our DFT code, 2 runs (107 atoms): 294 to 390 s each on 16 vCPUs (AMD EPYC 9755).", "screened hybrid single point in our DFT code (108 atoms): 20 s on one H200.", "screened hybrid single point with a search for a lower electronic state in our DFT code, 2 runs (107 atoms): 35 to 82 s each on one H100.", "rev-vdW-DF2 single point in our DFT code (108 atoms): 19 s on 16 vCPUs (AMD EPYC).", "rev-vdW-DF2 relaxation with a search for a lower electronic state in our DFT code, 2 runs (107 atoms): 72 to 232 s each on 16 vCPUs (AMD EPYC 9755).", "r²SCAN+rVV10 spin–orbit single point in our DFT code (108 atoms): 9 s on one H200.", "r²SCAN+rVV10 spin–orbit single point with a search for a lower electronic state in our DFT code, 2 runs (107 atoms): 16 to 31 s each on one H100."]}